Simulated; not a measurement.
{"formula": "SrGeAs2", "space_group": "C2/c", "property": "effective masses", "method": {"name": "r²SCAN+rVV10 without spin–orbit coupling or phonons, as the bare bands' conductivity masses, averaged over each edge's carriers at 300 K", "program": "The DFT code and BoltzTraP2 26.3.1", "known_error": "In our tests against HSE06 with spin–orbit coupling, r²SCAN's mean masses were 8% off for the electrons of 12 semiconductors and 13% off for the holes of nine, which were mostly too light."}, "notes": ["A carrier's mass is the harmonic mean over directions.", "The distance to the next band is the least at one k-point, among the states within 0.1 eV of the edge.", "Coordinates of k are in the reciprocal axes of the conventional cell."], "caution": "The crystal's structure or ground state is in some doubt; see the notes after the results.", "structure": {"cell": {"a": 10.929, "b": 10.863, "c": 14.434, "beta": 100.27}, "sites": [["Sr", "8f", 0.0176, 0.1708, 0.3935], ["Sr", "8f", 0.2079, 0.4514, 0.1232], ["Ge", "8f", 0.1027, 0.1881, 0.655], ["Ge", "8f", 0.1433, 0.4386, 0.8392], ["As", "4e", 0, 0.4102, 0.25], ["As", "4e", 0, 0.9449, 0.25], ["As", "8f", 0.0188, 0.3437, 0.9438], ["As", "8f", 0.1862, 0.0384, 0.5563], ["As", "8f", 0.2355, 0.1947, 0.2472]], "relaxed_in": "r²SCAN+rVV10", "starting_structure": "a calculated one from the Alexandria database"}, "values": {"electron_mass_mₑ": 0.41, "electron_masses_by_direction_mₑ": {"at 11° from a": 0.29, "along b": 0.31, "at 11° from the normal to the ab plane": 1.5}, "electron_density_of_states_mass_mₑ": 0.64, "effective_density_of_conduction_states_at_300_K_per_cm3": 1.3e+19, "conduction_bottom_at": "near k = (0.05, 0, 0.26)", "distance_to_the_next_conduction_band_eV": 0.0, "hole_mass_mₑ": 1.2, "hole_masses_by_direction_mₑ": {"along b": 0.93, "at 2° from a": 1.2, "at 2° from the normal to the ab plane": 2.0}, "hole_density_of_states_mass_mₑ": 2.3, "effective_density_of_valence_states_at_300_K_per_cm3": 9e+19, "valence_top_at": "Γ", "distance_to_the_next_valence_band_eV": 0.0}, "ground_state": {"method": "r²SCAN+rVV10", "program": "dft", "energy_above_hull_meV_per_atom": 52, "magnetic_order": "none"}, "notes_on_the_results": {"notes": ["The remaining notes are on the crystal's structure and ground state.", "At its size, the gap in r²SCAN+rVV10 is typically 20 to 40% too narrow, by our tests, and can be under half the real one."]}, "run_times": {"this_property": ["r²SCAN+rVV10 single point with band energies, 7 runs (32 atoms, 30 k-points): from 13 s (bands at 1 k-point) to 3.2 min (bands at 320 k-points) on 16 vCPUs (AMD EPYC), summing to 14 min.", "BoltzTraP2, band interpolation and Boltzmann transport (32 atoms, 11 bands, 667 irreducible k-points): 11 s on 4 vCPUs (AMD EPYC).", "Together these used 3.7 vCPU-hours."]}}